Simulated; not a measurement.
{"formula": "NiAuAl4", "space_group": "P4/mmm", "property": "orbital make-up of the electronic states", "method": {"name": "r²SCAN, with Löwdin's projections of the states", "program": "our DFT code", "known_error": "In our tests on 61 crystals, our DFT code and VASP agreed within 0.05 eV on a centre and 1 point on a share nine times in ten, but another choice of orbitals often changes a share by 10 to 60% of itself, and typically moves a centre by 0.1 eV, or by 0.3 for an early metal's d and 0.7 for a metal's p."}, "notes": ["Our DFT code projects the states on free atoms' orbitals, made orthogonal by Löwdin's method, and our own script averages over energy, so counts and shares are approximate.", "A shell's centre is the mean energy of the middle 80% of its filled states, over all its element's atoms, and its marks are the means around their 10% and 90% points. Its count includes its share of the bonds, so a formally empty shell has one too.", "Energies are from the Fermi level, and states are counted down to −12 eV, or −17 for Al 3p. A shell may have gaps between its marks, so its centre is a mean and needn't be a level. Weight in a distant band can pull a mark far out, and the centre too.", "Densities of states are of both spins, and are converged to about 5%, except beside narrow peaks and in dips. Those at the Fermi level are averaged over about 0.1 eV, so beside a steep edge they take in its tail.", "The rest of the states lies in shells that aren't named, such as most elements' outer s, or in no orbital, as between the atoms. Most metals' empty p shells aren't projected on, so their neighbours' counts and shares take in part of that weight.", "These states are calculated without spin–orbit coupling, which would split Au 5d."], "structure": {"cell": {"a": 4.043, "c": 6.066}, "sites": [["Ni", "1a", 0, 0, 0], ["Au", "1d", 0.5, 0.5, 0.5], ["Al", "4i", 0, 0.5, 0.2233]], "relaxed_in": "r²SCAN", "starting_structure": "a calculated one from the Alexandria database"}, "values": {"filled_shells": {"Ni 3d": {"electrons_per_atom": 8.9, "centre_eV": -2.43, "lower_mark_eV": -3.4, "upper_mark_eV": -1.3}, "Au 5d": {"electrons_per_atom": 9.5, "centre_eV": -6.04, "lower_mark_eV": -7.0, "upper_mark_eV": -4.6}, "Al 3p": {"electrons_per_atom": 2.2, "centre_eV": -3.61, "lower_mark_eV": -7.8, "upper_mark_eV": -0.6}}, "states_at_the_fermi_level_per_eV_per_atom": 0.34, "mean_states_per_eV_per_atom_in_ranges_from_the_fermi_level": {"−1.5 to 0 eV": 0.46, "−0.3 to 0 eV": 0.39, "0 to 0.3 eV": 0.33, "0 to 1.5 eV": 0.24}, "shares_at_the_fermi_level_percent": {"Al 3p": 67, "Ni 3d": 13, "Au 5d": 3, "the rest": 17}, "states_at_the_fermi_level_per_eV_per_atom_of_its_element": {"Ni 3d": 0.27, "Au 5d": 0.064, "Al 3p": 0.35}}, "ground_state": {"method": "r²SCAN", "program": "our DFT code", "energy_above_hull_meV_per_atom": 34, "magnetic_order": "none"}, "notes_on_the_results": {"notes": ["Within 1.5 eV of the Fermi level the density of states, per eV and atom and averaged over about 0.1 eV, is highest (0.56) at −1.20 eV. Within 1.5 eV of the Fermi level it is lowest (0.17) at the upper end of that range."]}, "run_times": {"this_property": ["Our DFT code, r²SCAN single point with density of states (6 atoms, 486 k-points, 2,816-point k-mesh for the density of states): 28 s on 4 vCPUs (Intel Xeon)."]}}